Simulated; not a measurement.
{"formula": "CuNiSeS", "space_group": "R3m", "property": "magnetic ordering temperature, exchange couplings and magnons", "method": {"name": "r²SCAN linear response, with a classical Monte Carlo", "program": "The DFT code and UppASD 6.0.2"}, "notes": ["The spins are turned slightly, with all the electrons free to relax, and the energy is mapped on E = −Σ J e·e over pairs of unit vectors, so a positive J favours parallel spins.", "The model leaves out anisotropy, which can hold a collinear order against a small gain.", "The Curie–Weiss temperature is much rougher than an ordering temperature, and can have the wrong sign where couplings compete.", "A coupling's neighbours are the number of such pairs that an atom of its first site has, on average.", "The remaining notes are on the crystal's structure and ground state.", "Without a U, r²SCAN can turn an insulating sulfide or selenide with moments into a metal, as r²SCAN did GaV₄S₈ in our tests, though most such metals had no gap in HSE06 either.", "r²SCAN can give a metal moments that are too large, or that the real one lacks, and can choose the wrong order."], "caution": "Some of these results are doubtful; see the notes after them.", "structure": {"cell": {"a": 3.722, "c": 18.178}, "sites": [["Cu", "3a", 0, 0, 0], ["Ni", "3a", 0, 0, 0.4863], ["Se", "3a", 0, 0, 0.8674], ["S", "3a", 0, 0, 0.3672]], "relaxed_in": "r²SCAN", "starting_structure": "a calculated one from the Alexandria database"}, "values": {"neel_temperature_K": null, "mean_field_temperature_K": null, "curie_weiss_temperature_K": -198, "model_keeps_the_order": false, "magnon_bandwidth_meV": null, "mean_spins_with_what_they_induce_μB": {"Ni": 1.33}, "chief_couplings": [{"pair": "Ni–Ni", "distance_Å": 3.72, "neighbours": 6, "spins": "67% opposed", "J_meV": -7.5}, {"pair": "Ni–Ni", "distance_Å": 6.45, "neighbours": 4, "spins": "opposed", "J_meV": 2.5}, {"pair": "Ni–Ni", "distance_Å": 6.45, "neighbours": 2, "spins": "parallel", "J_meV": 0.5}, {"pair": "Ni–Ni", "distance_Å": 7.43, "neighbours": 4, "spins": "opposed", "J_meV": -4.1}, {"pair": "Ni–Ni", "distance_Å": 7.43, "neighbours": 2, "spins": "opposed", "J_meV": -2.4}, {"pair": "Ni–Ni", "distance_Å": 9.84, "neighbours": 24, "spins": "half opposed", "J_meV": {"from": -0.7, "to": 1.5}}, {"pair": "Ni–Ni", "distance_Å": 10.52, "neighbours": 6, "spins": "opposed", "J_meV": -0.9}, {"pair": "Ni–Ni", "distance_Å": 12.34, "neighbours": 4, "spins": "parallel", "J_meV": -1.8}, {"pair": "Ni–Ni", "distance_Å": 12.34, "neighbours": 2, "spins": "opposed", "J_meV": -0.5}]}, "ground_state": {"method": "r²SCAN", "program": "dft", "energy_above_hull_meV_per_atom": 65, "magnetic_order": "antiferromagnetic"}, "notes_on_the_results": {"notes": ["In this calculation it is a metal.", "All of one atom's couplings add up to: Ni +31.1 meV. In such a sum each counts as positive where it favours this order. The model fades them out between 12 and 24 Å, and each sum is of the faded ones, though the chief couplings are given whole. Pairs that the crystal's symmetry relates have different couplings in this order, which no Heisenberg model on a rigid lattice would give. One cause may be that the order strains the cell, so that the pairs' lengths differ from those listed by up to 0.05 Å. The couplings are therefore averaged, and then add up to: Ni +52.8 meV. In the model, parallel spins lie 52 meV per spin above this order, with the structure held.", "In the model this order is stable against every small turn, so no spiral, canting or other order lies lower. That is for the averaged couplings. With those that were calculated, a small turn lowers this order's energy markedly, so a canted state or another order may lie lower.", "In a classical Monte Carlo (UppASD) it orders at 144 K, against 204 K in mean field. Couplings that oppose this order cancel 45% of those that favour it. The Monte Carlo's figure is sensitive to errors in that share.", "Magnons, by UppASD's linear spin-wave theory without anisotropy: their band is 112 meV wide, and long waves travel at 89 km/s in the fastest direction. The long waves' speed in the slowest direction couldn't be settled. But the long waves depend too much on distant couplings for that to be given as a value. The higher magnons would be broadened by the electrons' spin flips.", "Since the couplings that were calculated leave this order far from stable, neither its ordering temperatures nor its magnons count as values.", "The response is on a k-mesh of 640 points, with a smearing of 0.1 eV.", "A metal's distant couplings converge slowly. In our test on 142 metals of up to 16 atoms, by the force theorem, a k-mesh 1.5 times as fine, with the couplings faded out by 36 Å, changed the mean-field temperature by a median 1%. It changed those stiffnesses and magnon speeds that we would give as values by a median 3%, and one in ten by over 14%, and it reversed the order's stability against small turns in 9 of the metals.", "The remaining notes are on the crystal's structure and ground state.", "In its magnetic order, a distortion strains the crystal by up to 0.4% and shifts atoms by up to 0.02 Å, which is averaged out in the structure that is given."]}, "run_times": {"this_property": ["r²SCAN single point (8 atoms, 120 k-points, spin-polarised, light settings): 15 s on 4 vCPUs (AMD EPYC).", "r²SCAN single point with exchange couplings (8 atoms, 640 k-points, spin-polarised): 4.9 min on 16 vCPUs (Intel Xeon).", "UppASD, classical Heisenberg Monte Carlo temperature scan with the model's ground state and spin waves (2 spins and 782 couplings per cell, supercells of some thousands of spins): 6.4 min on 2 vCPUs (AMD EPYC).", "Together these used 92 vCPU-minutes."]}}